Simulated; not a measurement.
{"formula": "TiWMnFe", "space_group": "F-43m", "property": "orbital make-up of the electronic states", "method": {"name": "r²SCAN, with Löwdin's projections of the states", "program": "our DFT code", "known_error": "In our tests on 61 crystals, our DFT code and VASP agreed within 0.05 eV on a centre and 1 point on a share nine times in ten, but another choice of orbitals often changes a share by 10 to 60% of itself, and typically moves a centre by 0.1 eV, or by 0.3 for an early metal's d and 0.7 for a metal's p."}, "notes": ["Our DFT code projects the states on free atoms' orbitals, made orthogonal by Löwdin's method, and our own script averages over energy, so counts and shares are approximate.", "A shell's centre is the mean energy of the middle 80% of its filled states, over all its element's atoms, and its marks are the means around their 10% and 90% points. Its count includes its share of the bonds, so a formally empty shell has one too.", "Energies are from the Fermi level, and states are counted down to −12 eV, or −17 for Ti 3d and W 5d. A shell may have gaps between its marks, so its centre is a mean and needn't be a level. Weight in a distant band can pull a mark far out, and the centre too.", "Densities of states are of both spins, and are converged to about 5%, except beside narrow peaks and in dips. Those at the Fermi level are averaged over about 0.1 eV, so beside a steep edge they take in its tail.", "The rest of the states lies in shells that aren't named, such as most elements' outer s, or in no orbital, as between the atoms. Most metals' empty p shells aren't projected on, so their neighbours' counts and shares take in part of that weight.", "These states are calculated without spin–orbit coupling, which would split W 5d.", "The remaining notes are on the crystal's structure and ground state.", "r²SCAN puts the magnetic metals Cr, Fe and Co too low in energy beside many of their compounds, so one that has been made can seem unstable, most of all where that element is among its competing phases.", "r²SCAN can give a metal moments that are too large, or that the real one lacks, and can choose the wrong order."], "values": {"filled_shells": {"Ti 3d": {"electrons_per_atom": 2.9, "centre_eV": -2.41, "lower_mark_eV": -4.6, "upper_mark_eV": -0.7}, "W 5d": {"electrons_per_atom": 5.0, "centre_eV": -3.11, "lower_mark_eV": -4.6, "upper_mark_eV": -1.3}, "Mn 3d": {"electrons_per_atom": 6.0, "centre_eV": -2.03, "lower_mark_eV": -3.9, "upper_mark_eV": -0.8}, "Fe 3d": {"electrons_per_atom": 6.8, "centre_eV": -2.35, "lower_mark_eV": -4.2, "upper_mark_eV": -0.8}}, "states_at_the_fermi_level_per_eV_per_atom": 0.59, "mean_states_per_eV_per_atom_in_ranges_from_the_fermi_level": {"−1.5 to 0 eV": 0.99, "−0.3 to 0 eV": 0.63, "0 to 0.3 eV": 0.7, "0 to 1.5 eV": 1.11}, "shares_at_the_fermi_level_percent": {"Fe 3d": 25, "Ti 3d": 23, "W 5d": 19, "Mn 3d": 18, "the rest": 15}, "states_at_the_fermi_level_per_eV_per_atom_of_its_element": {"Ti 3d": 0.54, "W 5d": 0.45, "Mn 3d": 0.42, "Fe 3d": 0.58}}, "structure": {"cell": {"a": 5.946}, "sites": [["Ti", "4a", 0, 0, 0], ["W", "4b", 0.5, 0.5, 0.5], ["Mn", "4c", 0.25, 0.25, 0.25], ["Fe", "4d", 0.75, 0.75, 0.75]], "relaxed_in": "r²SCAN", "starting_structure": "a calculated one from the Alexandria database"}, "ground_state": {"method": "r²SCAN", "program": "our DFT code", "energy_above_hull_meV_per_atom": 124, "magnetic_order": "antiferromagnetic"}, "notes_on_the_results": {"notes": ["Within 1.5 eV of the Fermi level the density of states, per eV and atom and averaged over about 0.1 eV, is highest (2.22) at +1.45 eV. Within 1.5 eV of the Fermi level it is lowest (0.43) at −0.45 eV."]}, "run_times": {"this_property": ["Our DFT code, r²SCAN single point with density of states (8 atoms, 486 k-points, 2,816-point k-mesh for the density of states, spin-polarised): 98 s on 16 vCPUs (Intel Xeon)."]}}